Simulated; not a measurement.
{"formula": "Sr4Cu2O7", "space_group": "P2_1/c", "property": "point defect", "of": {"defect": "Cu vacancy"}, "method": {"name": "HSE06 supercell at one k-point, with the atoms held where r²SCAN left them after a search in PBEsol, and corrected for its size", "program": "VASP 6.6.1, with our DFT code for the band gap and the permittivities, and pydefect 0.10.1 for the correction"}, "notes": ["Charges from +1 to −3 were calculated, in a supercell of 104 atoms whose images lie 10.9 Å apart. There, at one mean-value k-point, away from Γ, VASP relaxed 47 defect structures with PBEsol, and then, with r²SCAN, the best at each charge that the defect held. A relaxation stops, often at its first step in the second functional, once it is predicted to gain under 4 meV more in the first or 8 meV in the second, and that gain is counted. One that runs out of steps may have up to 50 meV left. The size correction (after Kumagai and Oba) uses a static permittivity of 11.6 to 16.5 by axis.", "Each charge's spin was chosen at a k-point that splits degenerate levels, and in PBEsol unless another came close there, so a higher one may be the true one. Only the nearest neighbours are listed, so longer bonds may be left out.", "The remaining notes are on the crystal's structure and ground state.", "In our tests on oxides and fluorides of Cu or Ag that is beyond divalent, the gap in r²SCAN was typically 45 to 65% narrower than HSE06's, which may itself be too wide."], "caution": "Some of these results are doubtful; see the notes after them.", "structure": {"cell": {"a": 6.711, "b": 5.449, "c": 10.74, "beta": 113.7}, "sites": [["Sr", "4e", 0.2876, 0.2247, 0.2051], ["Sr", "4e", 0.2876, 0.7339, 0.4397], ["Cu", "4e", 0.0006, 0.2437, 0.3831], ["O", "2a", 0, 0, 0], ["O", "4e", 0.0007, 0.5066, 0.7749], ["O", "4e", 0.3081, 0.7277, 0.1892], ["O", "4e", 0.3092, 0.2361, 0.4646]], "relaxed_in": "r²SCAN", "starting_structure": "a calculated one from the Materials Project"}, "values": {"host_band_gap_eV": 2.17, "stable_charges": [1, 0, -1], "transition_levels": [{"charges": "+1/0", "above_valence_band_eV": 0.96, "below_conduction_band_eV": 1.22}, {"charges": "0/-1", "above_valence_band_eV": 1.27, "below_conduction_band_eV": 0.9}]}, "ground_state": {"method": "r²SCAN", "program": "our DFT code", "energy_above_hull_meV_per_atom": 0, "magnetic_order": "none"}, "notes_on_the_results": {"notes": ["VASP then ran HSE06 on five of the defect's structures and on the perfect cell, with the atoms held. Those are the states that were stable in r²SCAN or might become so, and the hybrid hasn't tested any other charge. The valence-band top is the perfect cell's highest level, moved by r²SCAN's step from its k-point to the true top, and the gap of 2.2 eV is HSE06's by our DFT code.", "A hybrid can put a charge's structures and spins in another order than r²SCAN does, and tends to favour bonds between anions. So any other one that r²SCAN had relaxed was to be repeated too, if by r²SCAN's differences of energy it would come within 0.2 eV of being stable in HSE06, or within 0.8 eV where it has more such bonds than r²SCAN's choice. That added one run, at a charge of +1, but that changes none of the stable states.", "As the Fermi level rises through the gap, the defect's charge goes from +1 to 0, then −1. (+1/0) lies 0.96 eV above the valence-band top and 1.22 eV below the conduction-band bottom. (0/−1) lies 1.27 eV above the valence-band top and 0.90 eV below the conduction-band bottom.", "At a charge of −1, one O atom nearby moves 1.2 Å, and then has 1 O at 1.48 Å. At a charge of 0, with one unpaired electron and 73% of the atoms' spin on two O, one O atom nearby moves 1.1 Å, and then has 1 O at 1.42 Å. At a charge of +1, with two unpaired electrons and 81% of the atoms' spin on three O, one O atom nearby moves 1.1 Å, and then has 1 O at 1.38 Å.", "At a charge of +1, HSE06 leaves a force of 2.0 eV/Å, net of any in the perfect cell, on an atom, so that state might gain up to some tenths of an eV by relaxing.", "At a charge of −1 or above, the vacancy's holes can bond the anions around it in many ways. So further starting structures brought those anions together, or moved one towards the empty site. The most promising new structures, if any, were also relaxed in r²SCAN, and count where it finds them clearly lower. A still lower one isn't ruled out. Not every starting structure settled in the search for a distortion that traps a hole at a charge of −1, so a lower state at a charge of 0 may have been missed."], "on_the_method": {"known_error": "This sort of defect wasn't checked systematically, but donors' levels deeper than 0.1 eV were 0.3 eV from measured ones on average, and anion vacancies' 0.5 eV."}}, "run_times": {"this_property": ["Our DFT code, r²SCAN single point (26 atoms, 36 k-points): 17 s on 4 vCPUs (AMD EPYC).", "Our DFT code, HSE06 single point with band energies (26 atoms, 50 k-points, bands at 5 k-points): 6.5 min on 16 vCPUs (AMD EPYC).", "Our DFT code, r²SCAN single point with band energies (26 atoms, 64 k-points, bands at 4 k-points): 11 s on 16 vCPUs (Intel Xeon).", "Our DFT code, r²SCAN DFPT Γ-point phonons, permittivity and Born charges with their ground state (26 atoms, 72 k-points, further k-points of its own for the field's response): 2.9 min on 16 vCPUs (AMD EPYC).", "pydefect, finite-size charge corrections, 60 runs: 2 to 4 s each on 4 vCPUs (AMD EPYC), summing to 2.4 min.", "Its runs, timed or not, include those on the perfect crystal, and the semilocal search for the defect's structures."]}}